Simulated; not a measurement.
{"formula": "Sr2Cu(BO3)2", "space_group": "P2_1/c", "property": "magnetic ordering temperature, exchange couplings and magnons", "method": {"name": "r²SCAN fit to collinear orders' energies, with a classical Monte Carlo", "program": "The DFT code and UppASD 6.0.2", "known_error": "On insulators in our tests, it came within a quarter of the measured ordering temperature for 8 of 17, and was mostly too high."}, "notes": ["These values belong to the calculated collinear order, which may well not be the real one, and another order would have others.", "The couplings are from the energies of collinear orders, with the relaxed crystal held. 17 runs were made, in cells of up to 44 atoms. The k-meshes have 20 to 40 points.", "The Curie–Weiss temperature is much rougher than an ordering temperature, and can have the wrong sign where couplings compete.", "With the same couplings, quantum spins S would have mean-field and Curie–Weiss temperatures (S + 1)/S times as large as these classical ones.", "The remaining notes are on the crystal's structure and ground state.", "r²SCAN can choose the wrong magnetic order, or give one to a crystal that really has none."], "caution": "Some of these results are doubtful; see the notes after them.", "values": {"curie_temperature_K": null}, "structure": {"cell": {"a": 5.729, "b": 8.821, "c": 6.011, "beta": 116.66}, "sites": [["Sr", "4e", 0.3287, 0.1048, 0.6614], ["Cu", "2a", 0, 0, 0], ["B", "4e", 0.1971, 0.7481, 0.3395], ["O", "4e", 0.0353, 0.1865, 0.1853], ["O", "4e", 0.2059, 0.5941, 0.8186], ["O", "4e", 0.4114, 0.6631, 0.3844]], "relaxed_in": "r²SCAN", "starting_structure": "a measured one from the Crystallography Open Database"}, "ground_state": {"method": "r²SCAN", "program": "dft", "energy_above_hull_meV_per_atom": 0, "magnetic_order": "ferromagnetic", "kind_of_order_is_decided_in_this_method": false}, "notes_on_the_results": {"notes": ["This fit gave KCuF₃ five times its measured temperature, so with spins on Cu none of the figures below is given as a value.", "They are fitted to E = −Σ J e·e over pairs of unit vectors, so a positive J favours parallel spins. There are 6 couplings, out to 8.8 Å, which take in those of longer bonds. The fit has no separate term for one bond within that reach. The fit misses the energies by 0.01 meV per spin, where those energies span 2.1 meV per spin. The spins are Cu 1.0 μB, by the orders' net moments. One of the orders lies 0.16 meV per spin below the calculated order.", "The chief couplings in meV, each with the first atom's number of such neighbours: Cu–Cu +0.50 (4 at 5.34 Å), −0.01 (2 at 5.73 Å), −0.02 (2 at 6.01 Å), −0.02 (2 at 6.17 Å), −0.03 (4 at 6.77 Å), −0.01 (2 at 8.82 Å).", "All of one atom's couplings add up to: Cu +1.76 meV.", "Cooled in UppASD, the model ends in another collinear order, 0.16 meV per spin below this order. That gain is 15.1% of the cooled state's energy. In that state the Cu–Cu pairs at 6.17 Å that are parallel in this order have a mean cosine of −1.00, and the Cu–Cu pairs at 6.77 Å that are parallel in this order have a mean cosine of −1.00.", "In a classical Monte Carlo (UppASD) the cooled state orders at 5.1 K, against 8.0 K in mean field. That state isn't the collinear order that was calculated. The Curie–Weiss temperature is +6.8 K.", "The remaining notes are on the crystal's structure and ground state.", "The magnetic order is undecided, since the lowest states are too close to rank with confidence.", "The gap depends on the order: in r²SCAN and on the same k-points, another state, with opposed spins and no net moment, has a gap that is 0.13 eV wider.", "Without a U, the gap in r²SCAN of a compound with moments on an open d shell can be several times too narrow."]}, "run_times": {"this_property": ["r²SCAN single point, 16 runs (spin-polarised): from 12 s (22 atoms, 40 k-points) to 65 s (44 atoms, 24 k-points) on 16 vCPUs, summing to 10 min.", "r²SCAN single point (22 atoms, 40 k-points, spin-polarised): 26 s on 4 vCPUs (AMD EPYC).", "UppASD, classical Heisenberg Monte Carlo temperature scan with the model's ground state (2 spins and 16 couplings per cell, supercells of some thousands of spins): 21 s on 16 vCPUs (AMD EPYC).", "Together these used 2.8 vCPU-hours."]}}